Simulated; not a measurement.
{"formula": "Cu3In3Ta2S8", "space_group": "C2", "property": "spin–orbit splittings at the band edges", "method": {"name": "r²SCAN with spin–orbit coupling", "program": "dft", "known_error": "In our tests on 11 semiconductors with no atom heavier than tellurium, r²SCAN's split-off energies were typically 5% under the measured ones (in Carrier and Wei, arXiv:cond-mat/0403409), while its gaps are usually too narrow, and its spin splittings have had only one test against measurement (Sakano et al., arXiv:1205.3005)."}, "notes": ["The bands, and so the gap, were made self-consistent with spin–orbit coupling, with no atom moved.", "Coordinates of k are in the reciprocal axes of the conventional cell.", "The remaining notes are on the crystal's structure and ground state.", "r²SCAN puts Cu's and Ag's filled d levels too high, so such a compound's gap is typically 0.6 to 1.1 eV too narrow, and can close."], "caution": "The crystal's structure or ground state is in some doubt; see the notes after the results.", "values": {"r²SCAN_gap_without_the_coupling_eV": 2.04, "r²SCAN_gap_with_the_coupling_eV": 2.0, "valence_top_at": "zone-boundary point k = (0.5, 0.5, 0)", "conduction_bottom_at": "near k = (0.08, 0, −0.08)", "valence_spin_splitting_meV": 0, "valence_spin_splitting_coefficient_α_eV_Å": "under 0.05", "conduction_spin_splitting_meV": 24, "conduction_spin_splitting_coefficient_α_eV_Å": 0.22}, "structure": {"cell": {"a": 19.455, "b": 5.546, "c": 7.604, "beta": 96.46}, "sites": [["Cu", "2a", 0, 0, 0], ["Cu", "4c", 0.124, 0.4968, 0.1747], ["In", "2b", 0, 0.7986, 0.5], ["In", "4c", 0.1872, 0.1371, 0.7357], ["Ta", "4c", 0.1299, -0.0037, 0.1904], ["S", "4c", 0.0373, 0.2306, 0.2476], ["S", "4c", 0.0946, 0.7682, 0.9437], ["S", "4c", 0.1612, 0.7358, 0.4177], ["S", "4c", 0.2154, 0.2492, 0.1205]], "relaxed_in": "r²SCAN", "starting_structure": "a calculated one from the Open Quantum Materials Database"}, "ground_state": {"method": "r²SCAN", "program": "dft", "energy_above_hull_meV_per_atom": 116, "magnetic_order": "none"}, "notes_on_the_results": {"notes": ["Without the coupling, neither edge is a threefold level that lies clear of the other bands, so no split-off energy is given.", "Spins at the valence edge: the band's two branches lie within 1 meV of each other. Near the zone-boundary point k = (0.5, 0.5, 0) they have no splitting that is linear in k, or one with a coefficient under 0.05 eV Å. The fit gives about 0.031, which is too small to be resolved here.", "Spins at the conduction edge: the band's two branches lie 24 meV apart. The edge lies 0.071 Å⁻¹ from Γ, where time reversal makes them meet, and 5.6 meV lower than the band there. Near Γ they part by 2αk, with a linear coefficient α of 0.22 eV Å roughly along [1 0 −3], 0.14 along [0 1 0], and 0.06 at right angles to both. The spins point towards the point or away from it, in a radial pattern, one way where k lies roughly along [1 0 −3] and the other way where it lies across that. Their component along any one axis makes up at most 76% of their squared length, with each direction of k weighted by its splitting squared. But the spin–orbit field that splits the branches keeps less to one axis than the spins do, since they follow it more fully along some axes than along others. The field's share, which is the largest α² over the sum of α² along α's three principal axes, is 68%, and counts as the overall share. Rashba's pattern makes up 8% of the spins' squared length, with the same weights.", "The remaining notes are on the crystal's structure and ground state.", "The crystal's relaxation moved far from the starting structure."]}, "run_times": {"this_property": ["r²SCAN+SOC single point with band energies (16 atoms, 24 k-points, with a search for the band edges over many further k-points): 88 s on 16 vCPUs (AMD EPYC)."]}}